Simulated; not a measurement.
{"formula": "Pd3ZnSb8", "space_group": "R-3", "property": "optical response and colour of a metal", "method": {"name": "r²SCAN", "program": "dft", "known_error": "In our tests on 21 metals, its reflectance near 633 nm missed the measured one by 4 percentage points in the median, but by 19 to 28 in copper, TiN and AuAl₂, and in an earlier test by 38 in VN."}, "notes": ["The spectrum is that of independent particles, without local fields or spin–orbit coupling. The free electrons' damping isn't calculated, but taken as 0.1 eV. The transitions between bands are smeared by 0.1 eV, and their lifetimes, which would smooth peaks and dips, are left out.", "A reflectance is a flat surface's at normal incidence, and the colour is that of its mirror reflection in daylight. They and ε are means over polarisations. The film is free-standing and has that mean ε, and the sunlight is AM1.5G. The sphere is far smaller than the wavelength, and a value for a range is a mean over photon energy. The dip is the lowest clear local minimum from 390 to 750 nm, and its place is only rough.", "The lowest plasmon is taken as the first energy at which ε₁ rises through zero with an ε₂ under 2, or under 5 if that zero is sharp. The strongest peak of energy loss can lie far higher. Over 8 eV ε₁ often grazes zero, so the plasmon can be many eV wide, and another zero could have counted. Its energy hasn't been tested against measurement."], "values": {"unscreened_plasma_energy_of_free_electrons_eV": 3.87, "polarisation_of_plasmon_and_onset": "none, as they are those of the mean ε", "lowest_plasmon_eV": 15.72, "interband_onset_eV": null, "reflectance_percent": {"450 nm": 64, "550 nm": 62, "633 nm": 61, "650 nm": 60}, "permittivity_at_633_nm": {"ε1": 1.3, "ε2": 33}, "dip_in_reflectance": {"wavelength_nm": 670, "reflectance_percent": 59}, "interband_ε2": {"0.5 eV": 51, "0.75 eV": 39, "1 eV": 43, "1.25 eV": 41, "1.5 eV": 37, "2 eV": 33, "3 eV": 18, "5 eV": 5.3}, "colour_CIELAB": {"L*": 83, "a*": -1, "b*": -2, "C*": 2}, "sunlight_absorbed_by_an_opaque_piece_percent": 37, "daylight_through_a_10_nm_film_percent": 13, "width_of_hyperbolic_range_eV": 0.0, "absorption_of_a_small_sphere_in_water_um2_per_um3": {"400 to 700 nm": 10, "700 to 1350 nm": 3.7}, "mean_interband_ε2_from_800_to_2500_nm": 41}, "structure": {"cell": {"a": 9.251, "c": 11.467}, "sites": [["Pd", "9d", 0.5, 0, 0.5], ["Zn", "3b", 0, 0, 0.5], ["Sb", "6c", 0, 0, 0.125], ["Sb", "18f", 0.0025, 0.257, 0.6279]], "relaxed_in": "r²SCAN", "starting_structure": "a calculated one, made by putting other elements into a structure from the Materials Project or the Crystallography Open Database and relaxing it with the learned potential PET-OMat"}, "ground_state": {"method": "r²SCAN", "program": "dft", "energy_above_hull_meV_per_atom": 64, "magnetic_order": "none"}, "notes_on_the_results": {"notes": ["The free electrons' plasma energy is 3.87 eV (3.8 across c and 4.0 along c). The mean ε₁ first rises through zero at 0.70 eV, but with an ε₂ of 43 that is too damped to count as a plasmon. The lowest zero that is sharp, or has little loss, is the plasmon at 15.72 eV.", "The mean ε₂ of the transitions between bands is already over 1 at 0.3 eV, the lowest energy that is looked at, so no onset is given. A clear window, in which it stays under 1 just above the plasmon, is looked for only where the plasmon lies under 5 eV.", "The absorption of a small sphere of it in water has no strong, clear peak between 0.5 and 5 eV, but rises to 98 μm² per μm³ by 5 eV. The sphere's plasmon needs ε₁ near −3.5 and a small ε₂.", "From 1.59 eV to 1.75 eV, ε₁ is negative for one polarisation and positive for another. But to count as hyperbolic it has to be larger in size than ε₂ in both, and no such range is 0.05 eV wide. Within that stretch it comes nearest at 1.68 eV, where ε is −0.75 + 33i across c and 1.3 + 32i along c."]}, "run_times": {"this_property": ["r²SCAN single point with independent-particle optics (12 atoms, 250 k-points, 191 bands, k·p interpolation between the k-points): 58 s on 16 vCPUs (AMD EPYC)."]}}